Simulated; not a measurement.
{"formula": "PbHF3", "space_group": "P2_1/m", "property": "electric field gradients and quadrupole couplings", "method": {"name": "r²SCAN", "program": "dft", "known_error": "In our tests on 74 crystals, 83 quadrupole couplings of various elements lay typically 10% from the measured ones, and within 25% four times in five, though small ones can be far off."}, "notes": ["The gradients are for atoms at rest. Vzz is the tensor's principal value of largest size. A coupling is the size of eQVzz/h, for the isotope's tabulated quadrupole moment Q (Stone, IAEA, INDC(NDS)-0833, 2021). A site's number counts its element's sites in the structure's order.", "Spin–orbit coupling is left out, which can move the gradients at and beside Pb. In our tests it moved some heavy elements' by next to nothing, and Bi's in Bi₂Se₃ by over half.", "We haven't compared a gradient at Pb with measurement, so the known error doesn't cover it.", "Our tests had no ²H.", "The remaining notes are on the crystal's structure and ground state.", "Without spin–orbit coupling, the gap in r²SCAN of a halide of Tl or Pb is typically about 10% too narrow.", "With spin–orbit coupling a gap in r²SCAN is usually too narrow, so it needn't be nearer the real one than the gap without."], "caution": "Some of these results are doubtful; see the notes after them.", "values": {"sites": {"Pb": {"Vzz_1e21_V_per_m2": 8.01, "asymmetry": 0.43}, "H": {"Vzz_1e21_V_per_m2": 1.37, "asymmetry": 0.01, "Vzz_axis": "towards a neighbouring F", "isotope": "2H", "quadrupole_coupling_size_MHz": 0.095, "highest_NQR_line_MHz": 0.071}, "F1": {"Vzz_1e21_V_per_m2": 5.07, "asymmetry": 0.01}, "F2": {"Vzz_1e21_V_per_m2": 13.9, "asymmetry": 0.18}, "F3": {"Vzz_1e21_V_per_m2": -2.03, "asymmetry": 0.89}}}, "structure": {"cell": {"a": 4.946, "b": 4.041, "c": 6.444, "beta": 103.66}, "sites": [["Pb", "2e", 0.18, 0.25, 0.2977], ["H", "2e", 0.3576, 0.25, 0.8572], ["F", "2e", 0.1127, 0.25, 0.8784], ["F", "2e", 0.563, 0.25, 0.8425], ["F", "2e", 0.7581, 0.25, 0.449]], "relaxed_in": "r²SCAN", "starting_structure": "a calculated one from the Open Quantum Materials Database"}, "ground_state": {"method": "r²SCAN", "program": "dft", "energy_above_hull_meV_per_atom": 0, "magnetic_order": "none"}, "notes_on_the_results": {"notes": ["Where the asymmetry is near 1, Vzz's sign and axis say little."]}, "run_times": {"this_property": ["r²SCAN single point with electric field gradients (10 atoms, 288 k-points): 18 s on 4 vCPUs (Intel Xeon)."]}}